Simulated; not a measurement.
{"formula": "Cu4Al", "space_group": "P2_13", "property": "relaxed structure and formation energy", "method": {"name": "r²SCAN", "program": "dft", "known_error": "On alloys and other crystals with few anions or none in our tests, it missed measured formation enthalpies by 0.05 eV per atom and volumes by 1.5% on average."}, "notes": ["A learned potential took the relaxation's first steps, and DFT finished it. No distortion of lower symmetry was looked for, except any that an order of spins or orbitals brings, so the crystal may be unstable against one.", "The hull is built from a list of measured and predicted phases of these elements, in the same method. Most of those were relaxed by a learned potential and then loosely by DFT, which in a few left the potential's cell as it was.", "In our tests the cohesive energies of 22 transition metals missed by 0.4 eV per atom on average, and a compound carries its elements' errors in proportion.", "The states at the Fermi level are averaged over about 0.1 eV.", "A label such as Cu1 counts that element's sites, in the structure's order.", "The formation energy is relative to fcc Cu and fcc Al.", "A real form can lie above another if it is made at high pressure or temperature. DFT can also misrank two forms, as r²SCAN puts rutile above anatase, and hcp Co above bcc."], "caution": "Some of these results are doubtful; see the notes after them.", "structure": {"cell": {"a": 6.247}, "sites": [["Cu", "4a", 0.0587, 0.0587, 0.0587], ["Cu", "12b", 0.0493, 0.8748, 0.7023], ["Al", "4a", 0.6899, 0.6899, 0.6899]], "relaxed_in": "r²SCAN", "before_relaxation": {"source": "a calculated one from the Materials Project", "space_group": "P2_13", "cell": {"a": 6.244}, "sites": [["Cu", "4a", 0.0591, 0.0591, 0.0591], ["Cu", "12b", 0.05, 0.8751, 0.7012], ["Al", "4a", 0.6909, 0.6909, 0.6909]]}}, "values": {"formation_energy_eV_per_atom": -0.124, "energy_above_hull_meV_per_atom": 39, "cohesive_energy_eV_per_atom": 3.96, "band_gap_eV": 0.0, "states_at_fermi_level_per_eV_per_atom": 0.26, "unenhanced_sommerfeld_coefficient_mJ_per_K2_per_mol_of_atoms": 0.62, "density_g_per_cm3": 7.66, "volume_Å3_per_atom": 12.19, "magnetic_order": "none", "dimensions_of_bonding": 3, "is_polar": false, "nearest_neighbours_Å": {"Cu–Al": 2.36, "Cu–Cu": 2.51}, "neighbours": {"Cu1": "3 Al at 2.36 Å and 9 Cu (3 at 2.51, 3 at 2.64 and 3 at 2.65 Å) [icosahedron]", "Cu2": "9 Cu at 2.51 to 2.65 Å and 3 Al (1 at 2.53, 1 at 2.63 and 1 at 2.64 Å)", "Al": "12 Cu at 2.36 to 2.64 Å [distorted icosahedron]"}, "shortest_distances_of_other_pairs_Å": {"Al–Al": 3.99}, "lowest_mixture_of_other_formulas": [{"formula": "Cu10Al3", "space_group": "P6_3/m", "share_of_atoms": 0.52, "formation_energy_eV_per_atom": -0.188, "structure_is_by_analogy": true}, {"formula": "Cu5Al", "space_group": "P-62m", "share_of_atoms": 0.48, "formation_energy_eV_per_atom": -0.137, "structure_is_from": "Alexandria"}], "energy_above_that_mixture_meV_per_atom": 39}, "notes_on_the_results": {"notes": ["Another structure of this formula, one built by analogy with a form of CuAu₃Al, in space group P2_1/m, lies 38 meV per atom below the crystal. That structure has a formation energy of −0.162 eV per atom and 11.9 Å³ per atom, and is listed with 10 atoms in its primitive cell. On its own mesh of k-points, that structure's gap is zero in r²SCAN.", "The relaxed crystal is itself among the listed phases, one from the Materials Project, and the Materials Project or the COD lists a sample in its space group.", "No lower state came from starting with parallel spins.", "Its electrons could fill whole bands, but these overlap the next by at least 1.02 eV."]}, "run_times": {"relaxation_and_ground_state": ["r²SCAN single point, 5 runs (20 atoms): from 16 s (128 k-points, light settings) to 3.1 min (128 k-points, spin-polarised, light settings) on 4 vCPUs (AMD EPYC), summing to 6.2 min.", "r²SCAN relaxation (20 atoms, 250 k-points, 4 steps): 77 s on 16 vCPUs (AMD EPYC).", "r²SCAN single point with band energies (20 atoms, 250 k-points, bands at 60 k-points): 47 s on 16 vCPUs (AMD EPYC).", "Together these used 58 vCPU-minutes."]}}